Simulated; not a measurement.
{"material": "ScZn on GaP(001)", "family": "metallic compounds on III–V and II–VI semiconductors", "design": {"semiconductor": "GaP", "face": "(001)", "contact": "ScZn"}, "name": "ScZn on GaP(001)", "semiconductor": "GaP", "semiconductor_face": "(001)", "contact": "ScZn", "contact_structure": "relaxed from COD 1527719", "contact_space_group": "Pm-3m", "spin": "none, so any magnetic order is left out", "terminating_element": null, "segregated_element": null, "method": "Periodic cells of alternating semiconductor and contact, each with two interfaces and its own orientation of the contact, which takes the strain. The learned potential PET-MAD chose each cell's endings and arrangement. Our DFT code then relaxed all but the semiconductor's middle in r²SCAN (PAW, 480 eV). A barrier joins r²SCAN's Fermi level to the bulk's HSE06 band edges through the electrostatic potential in that middle, with spin–orbit coupling in the valence edge. It and the interface energy are means of the cell's two interfaces. The interface energy is against the bulk semiconductor and the strained contact, whose strain energy is the learned potential's, at the chemical potentials given, which are in the middle of any range that is left free, and against the pure element for any added atoms. That with no reservoir has each cell at the potentials that favour it least, of those that the two crystals allow. A relaxation has settled once its forces are under 0.12 eV/Å and the next step promises under 0.03 eV, or once they are under 0.35 eV/Å and two steps have gained under 0.03 eV.", "check_against_measurements": {"summary": "This method failed its comparison with measurements on such contacts. Against 47 published barriers of cleanly laid contacts on III–V crystals, nearly all pure metals and two on an antimony-covered face, it was 0.30 eV off (root mean square), and 0.19 eV too low on average. The difference between two contacts on one crystal was 0.22 eV off, which is worse than the 0.17 eV of predicting none, though the difference between two semiconductors under one metal did beat that. These compounds, the ordered alloys and interface energies are unchecked. So these values are this method's, and aren't known to be a real contact's.", "properties": {}}, "notes": ["every interface is clean and at 0 K; the search lets the outer 3 to 4 Å of each crystal mix, which for a reactive metal can take up most or all of the contact, as that may be only 11 Å thick", "the search is short and can miss the lowest arrangement, and the barriers have no image lowering or band bending", "the k-mesh is shifted to leave out the zone's centre, so states at a band's very edge aren't sampled; a negative barrier means that the Fermi level lies in the band, and its size is rough", "VASP supplied the band edges' small steps from the k-mesh to the true extrema, and the spin–orbit shift"], "caution": "Some of these results are doubtful; see the notes after them.", "electron_barrier_eV": 1.0, "hole_barrier_eV": 1.23, "hse06_band_gap_eV": 2.23, "interface_energy_J_per_m2": -1.19, "interface_energy_with_no_reservoir_J_per_m2": -0.37, "values_are": "means over the cells", "cells_without_a_result": 0, "barrier_standard_error_eV": 0.21, "barrier_standard_error_is": "from the difference between a cell's two interfaces", "chemical_potentials_against_the_elements_eV": {"Ga": -0.53, "P": -0.53, "Sc": -0.43, "Zn": -0.43}, "cells": [{"contact_face": "(100)", "contact_strains_percent": [3.5, 3.5], "area_angstrom2": 59.4, "formula": "Ga32P37Sc28Zn20", "electron_barrier_eV": 1.0, "hole_barrier_eV": 1.23, "interface_energy_J_per_m2": -1.19, "rough_electron_barriers_at_the_semiconductors_upper_and_lower_faces_from_the_field_in_its_middle_eV": [0.79, 1.21], "depth_of_the_deepest_atom_whose_bonding_differs_from_the_bulks_angstrom": 4.1, "k_mesh": [4, 4, 1], "largest_force_eV_per_angstrom": 0.109, "relaxation_settled": true, "thickest_mixed_layer_angstrom": 2.3, "contact_atoms": 48, "contact_atoms_over_3.6_angstrom_from_the_semiconductors": 25, "structure_from_the_learned_potential": {"lattice_angstrom": [[7.707, 0.0, 0.0], [0.0, 7.707, 0.0], [-3.943, -4.833, 38.403]], "species": ["Sc", "Sc", "Sc", "Sc", "Sc", "Zn", "Zn", "Zn", "Zn", "Zn", "Sc", "Sc", "Sc", "Sc", "Sc", "P", "P", "P", "P", "Ga", "Sc", "Ga", "Ga", "Ga", "Sc", "P", "P", "P", "P", "Ga", "Ga", "Ga", "Ga", "P", "P", "P", "P", "Ga", "Ga", "Ga", "Ga", "P", "P", "P", "P", "Ga", "Ga", "Ga", "Ga", "P", "P", "P", "P", "Ga", "Ga", "Ga", "Ga", "P", "P", "P", "P", "Ga", "Ga", "Ga", "Ga", "P", "P", "P", "P", "Ga", "Ga", "Ga", "Ga", "P", "P", "P", "P", "Ga", "Ga", "Ga", "Ga", "Sc", "P", "P", "P", "P", "P", "Sc", "Sc", "Sc", "Sc", "Sc", "Zn", "Zn", "Zn", "Zn", "Zn", "Sc", "Sc", "Sc", "Sc", "Sc", "Zn", "Zn", "Zn", "Zn", "Zn", "Sc", "Sc", "Sc", "Sc", "Sc", "Zn", "Zn", "Zn", "Zn", "Zn"], "cartesian_positions_angstrom": [[3.592, 3.73, -15.429], [0.488, 2.104, -15.355], [2.003, 6.719, -15.425], [5.088, 8.314, -15.313], [6.593, 5.241, -15.333], [2.789, 1.368, -13.972], [7.335, 7.583, -13.716], [5.968, 2.869, -13.774], [1.127, 4.439, -13.85], [4.402, 6.033, -13.647], [3.526, 3.556, -12.342], [6.575, 5.231, -11.735], [5.037, 8.242, -11.716], [2.058, 6.938, -12.207], [0.474, 2.167, -11.67], [2.779, 1.5, -10.698], [1.361, 4.549, -11.472], [5.788, 2.887, -11.088], [7.467, 7.501, -11.173], [3.993, 5.879, -10.486], [3.948, 3.39, -9.264], [6.144, 5.818, -8.981], [6.59, 1.969, -8.85], [1.413, 1.82, -8.699], [1.317, 5.889, -9.267], [5.814, 3.889, -7.479], [1.878, -0.08, -7.46], [1.93, 3.903, -7.577], [5.808, 7.749, -7.603], [3.843, 3.851, -6.098], [3.854, 0.019, -6.18], [0.04, 3.849, -6.091], [-0.032, -0.002, -6.12], [3.854, 5.781, -4.769], [3.854, 1.927, -4.769], [0.0, 5.781, -4.769], [0.0, 1.927, -4.769], [5.781, 1.927, -3.406], [5.781, 5.781, -3.406], [1.927, 1.927, -3.406], [1.927, 5.781, -3.406], [5.781, 3.854, -2.044], [5.781, 0.0, -2.044], [1.927, 3.854, -2.044], [1.927, 0.0, -2.044], [0.0, 0.0, -0.681], [0.0, 3.854, -0.681], [3.854, 0.0, -0.681], [3.854, 3.854, -0.681], [0.0, 1.927, 0.681], [0.0, 5.781, 0.681], [3.854, 1.927, 0.681], [3.854, 5.781, 0.681], [1.927, 5.781, 2.044], [1.927, 1.927, 2.044], [5.781, 5.781, 2.044], [5.781, 1.927, 2.044], [1.927, 0.0, 3.406], [1.927, 3.854, 3.406], [5.781, 0.0, 3.406], [5.781, 3.854, 3.406], [3.854, 3.854, 4.769], [3.854, 0.0, 4.769], [7.708, 3.854, 4.769], [7.708, 0.0, 4.769], [3.828, 5.776, 6.122], [3.806, 1.938, 6.162], [7.733, 5.784, 6.121], [7.752, 1.914, 6.16], [5.781, 5.778, 7.395], [5.781, 1.931, 7.411], [1.927, 5.781, 7.513], [1.924, 1.931, 7.629], [5.75, 3.86, 8.828], [5.809, 7.7, 8.819], [1.8, 3.911, 8.968], [2.056, 7.655, 8.963], [3.775, 4.304, 10.149], [0.078, 7.263, 10.14], [3.974, 6.847, 10.233], [7.59, 4.714, 10.241], [5.774, 1.924, 10.7], [3.638, 2.723, 12.031], [0.214, 1.144, 12.016], [4.962, 7.482, 12.375], [6.594, 4.089, 12.381], [1.927, 5.786, 12.556], [1.265, 3.399, 12.999], [2.587, 0.465, 12.995], [4.272, 5.062, 13.006], [7.289, 6.509, 12.999], [5.785, 1.931, 13.585], [1.922, 5.791, 14.973], [6.59, 4.324, 14.983], [4.979, 7.25, 14.982], [3.404, 2.7, 15.0], [0.453, 1.155, 15.008], [4.251, 4.955, 16.514], [7.309, 6.611, 16.522], [2.741, 0.388, 16.523], [1.12, 3.474, 16.522], [5.782, 1.93, 16.619], [0.434, 1.166, 18.175], [4.997, 7.28, 18.192], [1.93, 5.79, 18.155], [6.563, 4.29, 18.185], [3.418, 2.697, 18.177], [5.774, 1.927, 19.774], [2.702, 0.379, 19.794], [7.326, 6.577, 19.789], [4.242, 4.984, 19.776], [1.142, 3.496, 19.788], [0.406, 1.208, 21.378], [4.97, 7.293, 21.378], [1.96, 5.774, 21.398], [6.557, 4.244, 21.42], [3.434, 2.699, 21.385]]}, "structure_relaxed_in_r2scan": {"lattice_angstrom": [[7.707, 0.0, 0.0], [0.0, 7.707, 0.0], [-3.903, -4.842, 38.289]], "species": ["Sc", "Sc", "Sc", "Sc", "Sc", "Zn", "Zn", "Zn", "Zn", "Zn", "Sc", "Sc", "Sc", "Sc", "Sc", "P", "P", "P", "P", "Ga", "Sc", "Ga", "Ga", "Ga", "Sc", "P", "P", "P", "P", "Ga", "Ga", "Ga", "Ga", "P", "P", "P", "P", "Ga", "Ga", "Ga", "Ga", "P", "P", "P", "P", "Ga", "Ga", "Ga", "Ga", "P", "P", "P", "P", "Ga", "Ga", "Ga", "Ga", "P", "P", "P", "P", "Ga", "Ga", "Ga", "Ga", "P", "P", "P", "P", "Ga", "Ga", "Ga", "Ga", "P", "P", "P", "P", "Ga", "Ga", "Ga", "Ga", "Sc", "P", "P", "P", "P", "P", "Sc", "Sc", "Sc", "Sc", "Sc", "Zn", "Zn", "Zn", "Zn", "Zn", "Sc", "Sc", "Sc", "Sc", "Sc", "Zn", "Zn", "Zn", "Zn", "Zn", "Sc", "Sc", "Sc", "Sc", "Sc", "Zn", "Zn", "Zn", "Zn", "Zn"], "cartesian_positions_angstrom": [[3.562, 3.754, -15.386], [0.439, 2.083, -15.321], [1.979, 6.761, -15.386], [5.049, 8.31, -15.279], [6.558, 5.248, -15.298], [2.77, 1.413, -13.934], [7.284, 7.56, -13.674], [5.884, 2.864, -13.767], [1.13, 4.457, -13.867], [4.348, 6.044, -13.644], [3.478, 3.629, -12.23], [6.511, 5.249, -11.75], [5.039, 8.252, -11.776], [2.006, 6.943, -12.194], [0.443, 2.184, -11.874], [2.744, 1.543, -10.75], [1.233, 4.548, -11.521], [5.812, 2.862, -11.052], [7.454, 7.527, -11.14], [3.975, 5.879, -10.491], [4.024, 3.375, -9.245], [6.112, 5.814, -9.005], [6.635, 1.963, -8.878], [1.419, 1.802, -8.736], [1.326, 5.832, -9.312], [5.842, 3.891, -7.463], [1.895, -0.106, -7.479], [1.958, 3.878, -7.578], [5.816, 7.745, -7.617], [3.867, 3.843, -6.114], [3.871, 0.021, -6.213], [0.061, 3.854, -6.103], [-0.024, -0.009, -6.146], [3.854, 5.781, -4.769], [3.854, 1.927, -4.769], [0.0, 5.781, -4.769], [0.0, 1.927, -4.769], [5.781, 1.927, -3.406], [5.781, 5.781, -3.406], [1.927, 1.927, -3.406], [1.927, 5.781, -3.406], [5.781, 3.854, -2.044], [5.781, 0.0, -2.044], [1.927, 3.854, -2.044], [1.927, 0.0, -2.044], [0.0, 0.0, -0.681], [0.0, 3.854, -0.681], [3.854, 0.0, -0.681], [3.854, 3.854, -0.681], [0.0, 1.927, 0.681], [0.0, 5.781, 0.681], [3.854, 1.927, 0.681], [3.854, 5.781, 0.681], [1.927, 5.781, 2.044], [1.927, 1.927, 2.044], [5.781, 5.781, 2.044], [5.781, 1.927, 2.044], [1.927, 0.0, 3.406], [1.927, 3.854, 3.406], [5.781, 0.0, 3.406], [5.781, 3.854, 3.406], [3.854, 3.854, 4.769], [3.854, 0.0, 4.769], [7.708, 3.854, 4.769], [7.708, 0.0, 4.769], [3.831, 5.779, 6.119], [3.804, 1.938, 6.156], [7.73, 5.783, 6.119], [7.756, 1.917, 6.156], [5.78, 5.784, 7.416], [5.78, 1.93, 7.418], [1.927, 5.782, 7.519], [1.926, 1.93, 7.653], [5.75, 3.856, 8.824], [5.809, 7.713, 8.827], [1.783, 3.918, 8.969], [2.071, 7.648, 8.968], [3.763, 4.302, 10.164], [0.089, 7.267, 10.163], [3.987, 6.833, 10.264], [7.574, 4.735, 10.264], [5.782, 1.939, 10.758], [3.616, 2.731, 12.058], [0.235, 1.132, 12.054], [4.966, 7.47, 12.371], [6.593, 4.102, 12.372], [1.925, 5.785, 12.483], [1.249, 3.422, 13.102], [2.598, 0.442, 13.099], [4.262, 5.048, 13.091], [7.295, 6.523, 13.092], [5.779, 1.93, 13.612], [1.918, 5.786, 14.928], [6.586, 4.319, 15.012], [4.974, 7.249, 15.006], [3.402, 2.694, 15.043], [0.447, 1.173, 15.051], [4.234, 4.964, 16.511], [7.323, 6.608, 16.518], [2.731, 0.378, 16.525], [1.118, 3.489, 16.527], [5.781, 1.932, 16.648], [0.441, 1.179, 18.162], [4.999, 7.278, 18.182], [1.939, 5.789, 18.168], [6.553, 4.293, 18.156], [3.406, 2.688, 18.171], [5.769, 1.926, 19.765], [2.712, 0.365, 19.765], [7.333, 6.586, 19.744], [4.239, 4.981, 19.748], [1.137, 3.51, 19.754], [0.422, 1.206, 21.319], [4.977, 7.285, 21.325], [1.953, 5.77, 21.353], [6.572, 4.266, 21.378], [3.425, 2.695, 21.318]]}}], "notes_on_the_results": {"notes": ["in cell 1 the two interfaces together are rich in the semiconductor's anions, as the search could choose among a face's endings and add atoms; a real contact with fewer to draw on could have another barrier", "in its cell the two crystals have mixed, so the interface isn't abrupt: the barrier there is that of the mixed layer found, and not of the contact's own crystal and face, and the interface energy includes the heat of that reaction, as far as this thin cell and short search let it go", "the search could add or remove atoms at the chemical potentials given, as if from a reservoir, and the interface energy includes what that gained; had the two crystals been their only source, with pure elements left over, the same cells would give −0.37 J/m², or less if those elements reacted in turn"]}, "run_times": ["structure search with the learned potential PET-MAD, 3 runs (117 to 182 atoms): 701 to 1,012 s each on 16 vCPUs (AMD EPYC).", "r²SCAN relaxation in our DFT code (117 atoms): 97 s on 16 vCPUs (AMD EPYC).", "r²SCAN single point in our DFT code (117 atoms): 573 s on 16 vCPUs (Intel Xeon)."]}